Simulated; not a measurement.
{"series": "Capture at the (+1/0) level of defects on a site of N in wurtzite GaN", "what_changes": "the atom that is put in", "about": "These values are gathered from the members' own records, and the series may have further members that aren't given here. A pair of members is compared in the methods that have both. The methods disagree on it if two put it in opposite orders, each by more than any stated margin, and it's otherwise too close to tell if one is within that margin. Signs are counted likewise. A percentage is null where the mean size is within the margin. Agreement between methods doesn't show that they're right.", "quantities": [{"quantity": "the level above the valence band, in eV", "methods_and_checks": ["DFT, in supercells of 120 to 224 sites, with the screened hybrid HSE06, r²SCAN with 1/ε∞ of exact exchange (DD-r²SCAN), the middle-range hybrid HISS and plain r²SCAN. Each has its own band edges and its own curves, along the line between the two charges' minima. A small v is a vacancy. HSE06's levels passed their lab check, missing 55 measured ones, mostly in Si, Ge and GaN, by 0.13 eV on average (10% of the gap), while HISS's and r²SCAN's failed it. HSE06's differences within a host missed by 0.14 eV, nearly their own mean size, its only three in oxides were about 0.4 eV too shallow, and no gate oxide or silicon nitride was checked."], "members": [{"member": "v_N", "note": "It's outside the gap in r²SCAN.", "HSE06": 3.1, "DD-r²SCAN": 3.3, "HISS": 3.62, "r²SCAN": 2.43}, {"member": "F_N", "note": "+1 is never the stable charge.", "HSE06": 2.48, "DD-r²SCAN": 2.75, "HISS": 2.97, "r²SCAN": 1.91}, {"member": "Si_N", "note": "+1 is never the stable charge. Its own record has further notes. The search for starts, in HSE06 or r²SCAN, met a state well under its own lowest Si_N(+1), at this charge or another, in which the host had rearranged further or another defect had formed. That state wasn't taken as a start.", "HSE06": 1.21, "HISS": 1.52, "r²SCAN": 0.71}, {"member": "P_N", "note": "It's outside the gap in r²SCAN.", "HSE06": 0.17, "DD-r²SCAN": 0.36, "r²SCAN": -0.08}, {"member": "Ga_N", "HSE06": 2.14, "DD-r²SCAN": 2.35, "HISS": 2.51}, {"member": "Ge_N", "HSE06": 1.33, "DD-r²SCAN": 1.53, "HISS": 1.63, "r²SCAN": 0.83}, {"member": "As_N", "HSE06": 0.41, "DD-r²SCAN": 0.6, "HISS": 0.62, "r²SCAN": 0.06}, {"member": "Sb_N", "HSE06": 0.96, "DD-r²SCAN": 1.18, "HISS": 1.22, "r²SCAN": 0.56}]}, {"quantity": "the mean of the two charges' relaxation energies, in eV", "methods_and_checks": ["DFT, in supercells of 120 to 224 sites, with the screened hybrid HSE06, r²SCAN with 1/ε∞ of exact exchange (DD-r²SCAN), the middle-range hybrid HISS and plain r²SCAN. Each has its own band edges and its own curves, along the line between the two charges' minima. A small v is a vacancy. These missed their lab check: 20 in HSE06, mostly in GaN, were too large by 0.17 eV on average (53% of their mean), as an offset and not a factor, though changes within a host were good to 28%."], "members": [{"member": "v_N", "note": "HSE06's, DD-r²SCAN's, HISS's and r²SCAN's rest on an extended curve.", "DD-r²SCAN": 0.77, "HISS": 0.85, "r²SCAN": 0.69}, {"member": "F_N", "note": "+1 is never the stable charge.", "DD-r²SCAN": 1.14, "HISS": 1.25, "r²SCAN": 1.0}, {"member": "Si_N", "note": "+1 is never the stable charge. Its own record has further notes.", "HISS": 0.6, "r²SCAN": 0.46}, {"member": "P_N", "note": "HSE06's and DD-r²SCAN's rest on an extended curve.", "HSE06": 0.37, "DD-r²SCAN": 0.39, "HISS": 0.5, "r²SCAN": 0.2}, {"member": "Ga_N", "HSE06": 0.57, "DD-r²SCAN": 0.58, "HISS": 0.62}, {"member": "Ge_N", "DD-r²SCAN": 0.55, "HISS": 0.6, "r²SCAN": 0.48}, {"member": "As_N", "note": "r²SCAN's rests on an extended curve.", "HISS": 0.55}, {"member": "Sb_N", "HSE06": 0.5, "DD-r²SCAN": 0.51, "HISS": 0.56, "r²SCAN": 0.42}]}, {"quantity": "the classical barrier to capturing an electron, in eV, where the level is in the gap and the curves give one under 2.5", "methods_and_checks": ["DFT, in supercells of 120 to 224 sites, with the screened hybrid HSE06, r²SCAN with 1/ε∞ of exact exchange (DD-r²SCAN), the middle-range hybrid HISS and plain r²SCAN. Each has its own band edges and its own curves, along the line between the two charges' minima. A small v is a vacancy. These missed their lab check: half of 16 in HSE06 were 0.12 to 2.3 eV where the measured activation energy is under 0.09, so a high one doesn't show that the real capture is slow."], "members": [{"member": "v_N", "note": "HSE06's, DD-r²SCAN's and HISS's rest on an extended curve.", "DD-r²SCAN": 0.04, "HISS": 0.05}, {"member": "F_N", "note": "+1 is never the stable charge.", "HSE06": 0.02, "DD-r²SCAN": 0.0, "HISS": 0.0, "r²SCAN": 0.08}, {"member": "Si_N", "note": "+1 is never the stable charge. Its own record has further notes. HSE06's, DD-r²SCAN's, HISS's and r²SCAN's rest on an extended curve."}, {"member": "P_N", "note": "HSE06's is over 2.5."}, {"member": "Ga_N", "note": "HSE06's, DD-r²SCAN's, HISS's and r²SCAN's rest on an extended curve.", "HSE06": 0.09, "r²SCAN": 0.03}, {"member": "Ge_N", "note": "HSE06's, DD-r²SCAN's, HISS's and r²SCAN's rest on an extended curve."}, {"member": "As_N"}, {"member": "Sb_N"}]}, {"quantity": "the classical barrier to capturing a hole, in eV, where the level is in the gap and the curves give one under 2.5", "methods_and_checks": ["DFT, in supercells of 120 to 224 sites, with the screened hybrid HSE06, r²SCAN with 1/ε∞ of exact exchange (DD-r²SCAN), the middle-range hybrid HISS and plain r²SCAN. Each has its own band edges and its own curves, along the line between the two charges' minima. A small v is a vacancy. These missed their lab check: half of 16 in HSE06 were 0.12 to 2.3 eV where the measured activation energy is under 0.09, so a high one doesn't show that the real capture is slow."], "members": [{"member": "v_N"}, {"member": "F_N", "note": "+1 is never the stable charge."}, {"member": "Si_N", "note": "+1 is never the stable charge. Its own record has further notes. HSE06's, DD-r²SCAN's, HISS's and r²SCAN's rest on an extended curve.", "r²SCAN": 0.04}, {"member": "P_N", "note": "HSE06's and DD-r²SCAN's rest on an extended curve.", "HSE06": 0.02, "DD-r²SCAN": 0.0, "HISS": 0.01}, {"member": "Ga_N"}, {"member": "Ge_N", "note": "HSE06's, DD-r²SCAN's, HISS's and r²SCAN's rest on an extended curve."}, {"member": "As_N", "note": "DD-r²SCAN's and HISS's rest on an extended curve.", "HSE06": 0.0, "DD-r²SCAN": 0.03, "HISS": 0.01, "r²SCAN": 0.04}, {"member": "Sb_N", "note": "HSE06's, DD-r²SCAN's, HISS's and r²SCAN's rest on an extended curve.", "r²SCAN": 0.02}]}]}